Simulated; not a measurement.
{"formula": "K3Au3Sb2", "space_group": "R-3m", "property": "electric field gradients and quadrupole couplings", "method": {"name": "r²SCAN+rVV10", "program": "dft", "known_error": "These runs use's own PAW data, which differ from the ground state's."}, "notes": ["The gradients are for atoms at rest. Vzz is the tensor's principal value of largest size. A coupling is the size of eQVzz/h, for the isotope's tabulated quadrupole moment Q (Stone, IAEA, INDC(NDS)-0833, 2021). A site's number counts its element's sites in the structure's order.", "Spin–orbit coupling is left out, which can move the gradients at and beside Au and Sb. In our tests it moved some heavy elements' by next to nothing, and Bi's in Bi₂Se₃ by over half.", "The remaining notes are on the crystal's structure and ground state.", "Without spin–orbit coupling, a narrow gap in r²SCAN+rVV10 of a compound of Sb, Te, Hg or Tl can be too wide as well as too narrow.", "With spin–orbit coupling a gap in r²SCAN+rVV10 is usually too narrow, so it needn't be nearer the real one than the gap without."], "values": {"sites": {"K1": {"Vzz_1e21_V_per_m2": -0.4, "asymmetry": 0.0, "isotope": "39K", "quadrupole_coupling_size_MHz": 0.585, "highest_NQR_line_MHz": 0.292}, "K2": {"Vzz_1e21_V_per_m2": 1.56, "asymmetry": 0.0, "isotope": "39K", "quadrupole_coupling_size_MHz": 2.28, "highest_NQR_line_MHz": 1.14}, "Au": {"Vzz_1e21_V_per_m2": -39.0, "asymmetry": 0.27, "Vzz_axis": "towards a neighbouring Sb", "isotope": "197Au", "quadrupole_coupling_size_MHz": 516, "highest_NQR_line_MHz": 261}, "Sb": {"Vzz_1e21_V_per_m2": 3.57, "asymmetry": 0.0, "isotope": "121Sb", "quadrupole_coupling_size_MHz": 46.8, "highest_NQR_line_MHz": 14.0}}}, "structure": {"cell": {"a": 6.154, "c": 21.542}, "sites": [["K", "3a", 0, 0, 0], ["K", "6c", 0, 0, 0.4204], ["Au", "9d", 0.5, 0, 0.5], ["Sb", "6c", 0, 0, 0.2599]], "relaxed_in": "r²SCAN+rVV10", "starting_structure": "a measured one from the Crystallography Open Database"}, "ground_state": {"method": "r²SCAN+rVV10", "program": "dft", "energy_above_hull_meV_per_atom": 0, "magnetic_order": "none"}, "notes_on_the_results": {"notes": ["By Löwdin's projections in the DFT code, Au's d orbitals hold 9.79 electrons, and dxy + dx²−y² − (dxz + dyz)/2 − dz² is +0.12, with z along the axis of Vzz. These counts move charge from anions to cations, so they compare only between sites with like neighbours, and to about 0.03 electron. A positive imbalance makes Vzz more positive, but uneven p orbitals, which aren't counted, often outweigh it.", "The gradient at Au is less sure than the known error says. Those of linear gold(I) were 11 to 38% too small, and those of square-planar gold(III) up to 1.9 mm/s off, most of all where the measured one is near zero."]}, "run_times": {"this_property": ["r²SCAN+rVV10 single point with electric field gradients (8 atoms, 196 k-points): 15 s on 4 vCPUs (Intel Xeon).", "r²SCAN+rVV10 single point (8 atoms, 196 k-points): 14 s on 4 vCPUs (AMD EPYC).", "Together these used 1.9 vCPU-minutes."]}}